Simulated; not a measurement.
{"formula": "Ca3Ni3Zn8", "space_group": "Immm", "property": "relaxed structure and formation energy", "method": {"name": "r²SCAN", "program": "dft", "known_error": "On alloys and other crystals with few anions or none in our tests, it missed measured formation enthalpies by 0.05 eV per atom and volumes by 1.5% on average. Its competing phases and elements may have used any of our builds. Put on one zero, their energies agreed within 0.13 meV per atom in nine of ten, but about one magnetic run in fifty ended in another state."}, "notes": ["A learned potential took the relaxation's first steps, and DFT finished it. No distortion of lower symmetry was looked for, except any that an order of spins or orbitals brings, so the crystal may be unstable against one.", "The hull is built from a list of measured and predicted phases of these elements, in the same method. Most of those were relaxed by a learned potential and then loosely by DFT, which in a few left the potential's cell as it was.", "In our tests the cohesive energies of 22 transition metals missed by 0.4 eV per atom on average, and a compound carries its elements' errors in proportion.", "The states at the Fermi level are averaged over about 0.1 eV.", "A label such as Ca1 counts that element's sites, in the structure's order.", "The formation energy is relative to fcc Ca, ferromagnetic fcc Ni and hcp Zn.", "Our list of phases has no other structure of this formula, so none was compared."], "structure": {"cell": {"a": 4.191, "b": 9.26, "c": 12.251}, "sites": [["Ca", "2a", 0, 0, 0], ["Ca", "4i", 0, 0, 0.3179], ["Ni", "2d", 0.5, 0, 0.5], ["Ni", "4h", 0, 0.2002, 0.5], ["Zn", "8l", 0, 0.2845, 0.1117], ["Zn", "8l", 0, 0.3517, 0.3322]], "relaxed_in": "r²SCAN", "before_relaxation": {"source": "a calculated one from the Alexandria database", "space_group": "Immm", "cell": {"a": 4.225, "b": 9.396, "c": 12.438}, "sites": [["Ca", "2a", 0, 0, 0], ["Ca", "4i", 0, 0, 0.3154], ["Ni", "2d", 0.5, 0, 0.5], ["Ni", "4h", 0, 0.1944, 0.5], ["Zn", "8l", 0, 0.2862, 0.1136], ["Zn", "8l", 0, 0.3544, 0.3354]]}}, "values": {"formation_energy_eV_per_atom": -0.244, "energy_above_hull_meV_per_atom": 66, "cohesive_energy_eV_per_atom": 2.53, "band_gap_eV": 0.0, "states_at_fermi_level_per_eV_per_atom": 0.5, "unenhanced_sommerfeld_coefficient_mJ_per_K2_per_mol_of_atoms": 1.18, "density_g_per_cm3": 5.72, "volume_Å3_per_atom": 16.98, "magnetic_order": "none", "dimensions_of_bonding": 3, "is_polar": false, "nearest_neighbours_Å": {"Ni–Zn": 2.42, "Ca–Ni": 2.9, "Ca–Zn": 2.97}, "neighbours": {"Ca1": "12 Zn (4 at 2.97 and 8 at 3.24 Å)", "Ca2": "4 Ni (2 at 2.90 and 2 at 3.06 Å) and 10 Zn (4 at 3.02, 4 at 3.11 and 2 at 3.26 Å)", "Ni1": "4 Zn at 2.42 Å, 4 Ni at 2.80 Å and 4 Ca at 3.06 Å", "Ni2": "6 Zn (2 at 2.49 and 4 at 2.51 Å), 2 Ni at 2.80 Å and 2 Ca at 2.90 Å", "Zn1": "3 Ni (1 at 2.42 and 2 at 2.51 Å), 4 Zn (2 at 2.54, 1 at 2.74 and 1 at 2.77 Å) and 3 Ca (1 at 2.97 and 2 at 3.02 Å)", "Zn2": "1 Ni at 2.49 Å, 4 Zn (2 at 2.54, 1 at 2.75 and 1 at 2.77 Å) and 5 Ca (2 at 3.11, 2 at 3.24 and 1 at 3.26 Å)"}, "shortest_distances_of_other_pairs_Å": {"Ca–Ca": 3.9}, "lowest_mixture_of_other_formulas": [{"formula": "CaNi2Zn3", "space_group": "P6/mmm", "share_of_atoms": 0.605, "formation_energy_eV_per_atom": -0.31, "structure_is_from": "the Materials Project"}, {"formula": "CaZn2", "space_group": "Imma", "share_of_atoms": 0.315, "formation_energy_eV_per_atom": -0.318, "structure_is_from": "the Materials Project"}, {"formula": "Ca2Ni3Zn14", "space_group": "R-3m", "share_of_atoms": 0.08, "formation_energy_eV_per_atom": -0.284, "structure_is_from": "our own calculations"}], "energy_above_that_mixture_meV_per_atom": 66}, "notes_on_the_results": {"notes": ["No lower state came from starting with parallel or opposed spins."]}, "run_times": {"relaxation_and_ground_state": ["The learned potential PET-OMat, first guess at the structure, which DFT may not use (14 atoms): 6 s on 4 vCPUs (AMD EPYC).", "r²SCAN single point, 8 runs (14 atoms): from 15 s (135 k-points, light settings) to 54 s (135 k-points, spin-polarised, light settings) on 4 vCPUs (Intel Xeon), summing to 3.9 min.", "r²SCAN single point, 4 runs: from 10 s (14 atoms, 400 k-points) to 42 s (28 atoms, 72 k-points, spin-polarised, light settings) on 16 vCPUs (Intel Xeon), summing to 86 s.", "r²SCAN relaxation (14 atoms, 160 k-points, 5 steps): 16 s on 16 vCPUs (Intel Xeon).", "r²SCAN single point with band energies (14 atoms, 288 k-points, bands at 166 k-points): 27 s on 16 vCPUs (Intel Xeon).", "Together these used 50 vCPU-minutes."]}}